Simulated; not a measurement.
{"formula": "ZnSe", "space_group": "F-43m", "property": "point defect", "of": {"defect": "Cr on Zn's site"}, "method": {"name": "r²SCAN supercell at one k-point, searched from several starting structures in PBEsol, corrected for its size, and set against HSE06's band edges, with the energies of the states that are stable or nearly so from a larger supercell of 128 atoms", "program": "VASP 6.6.1, with our DFT code for the band edges and the permittivity, and pydefect 0.10.1 for the correction", "known_error": "Twenty-nine levels of Ti to Cu, nearly all in tetrahedral semiconductors, were 0.2 eV from measured ones on average, but both in gaps of over 3.5 eV were 0.8 too high; formation energies were 0.5 eV off for Schottky and Frenkel pairs, nearly all in halides, and a like calculation of neutral oxygen vacancies was 0.8 eV off; those tests had no larger supercell."}, "notes": ["The remaining notes are on the crystal's structure and ground state.", "The gap in r²SCAN is typically 20 to 30% too narrow, by our tests."], "caution": "Some of these results are doubtful; see the notes after them.", "structure": {"cell": {"a": 5.666}, "sites": [["Zn", "4a", 0, 0, 0], ["Se", "4c", 0.25, 0.25, 0.25]], "relaxed_in": "r²SCAN", "starting_structure": "a measured one from the Crystallography Open Database"}, "values": {"host_band_gap_eV": 2.42, "stable_charges": [2, 1, 0, -1], "transition_levels": [{"charges": "+2/+1", "above_valence_band_eV": 0.03, "below_conduction_band_eV": 2.39}, {"charges": "+1/0", "above_valence_band_eV": 0.82, "below_conduction_band_eV": 1.6}, {"charges": "0/-1", "above_valence_band_eV": 2.02, "below_conduction_band_eV": 0.39}], "formation_energy_with_fermi_level_at_valence_band_top_eV": {"+2": 0.0, "+1": 0.03, "0": 0.85, "-1": 2.88}, "formation_energy_with_fermi_level_in_mid_gap_eV": 0.85, "growth_for_these_energies": {"favours_the_defect": "most", "chemical_potentials_from_elements_at_0_K_eV": {"Cr": 0.0, "Zn": -0.24}, "in_equilibrium_with": ["elemental Cr", "solid ZnCr₂Se₄ from the Materials Project"]}, "unpaired_electrons": {"+2": 2, "+1": 3, "0": 4, "-1": 5}, "capture_of_a_carrier": {"charge_before": 1, "captures": "electron", "zero_phonon_line_eV": 1.6, "relaxation_energy_eV": 0.29, "mean_phonon_energy_meV": 22, "huang_rhys_factor": 13.1, "classical_barrier_to_nonradiative_capture_eV": 1.47, "emission_peak_if_radiative_eV": 1.31, "emission_width_at_300_K_eV": 0.3}}, "measured": ["Measured on ZnSe (F-43m): defect level above the valence band 0.44 eV (for Cr, single donor (0/+)).", "Measured on ZnSe (F-43m): defect level above the valence band 0.46 eV (for Cr, donor (0/+), substitutional on cation site).", "Measured on ZnSe (F-43m): defect level above the valence band 2.26 eV (for Cr, acceptor (-/0), substitutional on cation site).", "Measured on ZnSe (F-43m): defect level above the valence band 2.24 eV (for Cr, single acceptor (0/-), optical value)."], "ground_state": {"method": "r²SCAN", "program": "our DFT code", "energy_above_hull_meV_per_atom": 0, "magnetic_order": "none"}, "notes_on_the_results": {"notes": ["Charges from +4 to −2 were calculated, in a supercell of 54 atoms whose images lie 12.0 Å apart. There, at one mean-value k-point, away from Γ, VASP relaxed 38 defect structures with PBEsol, and then, with r²SCAN, the best at each charge that the defect held. A relaxation stops, often at its first step in the second functional, once it is predicted to gain under 4 meV more in the first or 8 meV in the second, and that gain is counted. One that runs out of steps may have up to 50 meV left. The size correction (after Kumagai and Oba) uses a static permittivity of 9.5.", "Aligned by the mean electrostatic potential, HSE06's valence-band top lies 0.33 eV below r²SCAN's, and its conduction-band bottom 0.22 eV above r²SCAN's, whose gap is 1.86 eV with the supercell's settings. Unless it is said below, a deep level stays put while those edges move, so its depth changes by that edge's shift.", "With r²SCAN, VASP also relaxed the states that are stable or nearly so in a larger supercell, of 128 atoms whose images lie 16.0 Å apart, and corrected them likewise. That changed their energies by −0.02 eV at +2, +0.06 eV at +1, +0.05 eV at 0 and −0.03 eV at −1. The results include those changes, while the structures, the relaxation that follows a capture and any other state's energy are the first cell's. Counting from the valence-band top, the first cell alone gave (+1/0) at 0.83 eV; (0/−1) at 2.11 eV.", "At a charge of +2, with two unpaired electrons and 80% of the atoms' spin on one Cr, it has 4 Se at 2.39 Å, where Zn had 4 Se at 2.45 Å. At a charge of +1, with three unpaired electrons and 88% of the atoms' spin on one Cr, it has 4 Se at 2.46 Å, where Zn had 4 Se at 2.45 Å. At a charge of 0, with four unpaired electrons and 94% of the atoms' spin on one Cr, it has 4 Se at 2.49 to 2.54 Å, where Zn had 4 Se at 2.45 Å. At a charge of −1, with five unpaired electrons and 94% of the atoms' spin on one Cr, it has 4 Se at 2.53 Å, where Zn had 4 Se at 2.45 Å.", "At a charge of +1 the defect can capture an electron from the conduction-band bottom, which frees 1.60 eV. The atoms then move, by 2.9 amu^½ Å in mass-weighted distance, and give 0.29 eV to phonons, so the emission peaks at 1.31 eV. Of that relaxation, 0.09 eV is the correction for the cell's size, mostly for the ions' polarisation beyond it. The motion and its forces are only those within the cell. By the forces that set off that motion, the phonons' mean energy is 22 meV, and so the Huang–Rhys factor is 13. That makes the band 0.19 eV wide at half its height in the cold, and 0.30 eV at 300 K. The two states' parabolas cross 1.5 eV up, which is the classical barrier to capture without light. Any error in HSE06's gap passes into these energies. Stiff modes rule the phonons' mean energy, so the Huang–Rhys factor is a lower bound. This isn't the light of a transition within Cr's own d or f shells, which wasn't calculated. In our tests in GaN, this method's emission peaks were 0.15 to 0.9 eV too low.", "At a charge of +2 at least one starting structure didn't settle, or rearranged the whole cell, and is left out. Where Cr has a partly filled d or f shell, its levels are less sure, since r²SCAN misplaces such a shell. That near the valence-band top, and at so high a charge, (+2/+1) may not lie in the gap at all, given the error of the correction for the cell's size.", "With the Fermi level at the valence-band top, the formation energy is 2.56 eV at a charge of +4 and 9.19 eV at −2. By these runs those charges are never stable, and in a larger cell the defect may not keep them.", "The level (+2/+1) lies inside r²SCAN's own valence band, and would leave the gap if it moved with that edge to HSE06's. Only the nearest neighbours are listed, so longer bonds may be left out. HSE06 often makes so wide a gap too narrow, by a few tenths of an eV or, in the widest, by over 2 eV, so levels may lie further from one edge or both than is given, and one just inside the true gap may be missed. The edges' error also passes into the formation energies of charged states, and of those with a shallow or localised carrier."]}, "run_times": {"this_property": ["Our DFT code, r²SCAN single point (2 atoms, 6×6×6 k-mesh): 4 s on 4 vCPUs (Intel Xeon).", "Our DFT code, HSE06 single point (2 atoms, 6×6×6 k-mesh): 4 s on 16 vCPUs (Intel Xeon).", "Our DFT code, r²SCAN single point with band energies (2 atoms, 7×7×7 k-mesh, bands at 4 k-points): 4 s on 4 vCPUs (Intel Xeon).", "Our DFT code, r²SCAN DFPT Γ-point phonons, permittivity and Born charges with their ground state (2 atoms, 7×7×7 k-mesh, 10×10×10 k-mesh for the density and further k-points of its own for the field's response): 21 s on 4 vCPUs (Intel Xeon).", "pydefect, finite-size charge corrections, 39 runs: 2 to 4 s each on 4 vCPUs, summing to 1.7 min.", "Its runs, timed or not, include those on the perfect crystal, and any on an element, but not those behind its hull of competing phases."]}}